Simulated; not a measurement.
{"formula": "TaAl2", "space_group": "Pnma", "property": "Bader charges", "method": {"name": "r²SCAN, with Bader's analysis of the density", "program": "our DFT code", "known_error": "In our tests on over 100 crystals, our DFT code's and VASP's mean charges of an element differed by 0.01 e in the median, and by about 0.3 e at most, in perchlorates, where our DFT code's match a calculation with all the electrons."}, "notes": ["Sites are numbered by element in the order of the structure's list, and are given only where an element's atoms differ by 0.05 e or more.", "A Bader charge is not an oxidation state: in a salt it's usually smaller, and in an alloy it also counts how the atoms share the space.", "Our own script averages the atoms' charges, and gives any maximum of the density on a bond between two like atoms of a non-metal or metalloid to those atoms.", "Electrons between the atoms, as in an electride, count as an atom's unless the density has a maximum there.", "The values leave out spin–orbit coupling."], "values": {"mean_charges_e": {"Ta": -0.73, "Al": 0.36}, "charges_of_unlike_sites_e": {"Al1": 0.32, "Al2": 0.41}, "mean_basin_volumes_Å3": {"Ta": 22.0, "Al": 13.0}}, "structure": {"cell": {"a": 5.672, "b": 3.827, "c": 8.848}, "sites": [["Ta", "4c", 0.1213, 0.25, 0.1033], ["Al", "4c", 0.1214, 0.25, 0.431], ["Al", "4c", 0.143, 0.25, 0.7635]], "relaxed_in": "r²SCAN", "starting_structure": "a calculated one from the Alexandria database"}, "ground_state": {"method": "r²SCAN", "program": "our DFT code", "energy_above_hull_meV_per_atom": 40, "magnetic_order": "none"}, "run_times": {"this_property": ["Our DFT code, r²SCAN single point with Bader charges (12 atoms, 432 k-points): 68 s on 4 vCPUs (AMD EPYC)."]}}